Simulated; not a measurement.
{"property": "migration barrier, by several methods", "host": "WSe2", "host_structure": "bulk 2H", "defect": "interstitial Si", "charge": 2, "unpaired_electrons": 0, "definition": "The highest point of the lowest path that was found on which the guest can travel without end in at least one direction, counted from the defect's lowest form (a form is a relaxed local minimum), at a fixed charge and spin. As for diffusion in equilibrium, the path needn't pass through that form, though a guest that starts there has to get out of it first. The guest may take a host atom's site while that atom stays beside it (within 3.3 Å for the lowest form, unless the path has a lower one, and about 4.7 Å on the way, or 0.3 Å more in the larger cell). It leaves out the energy to form the defect, and any trapping at others. That path is r²SCAN's, for travel within the (0 0 1) plane. A rough first look in r²SCAN tried the charges +4, +2 and 0, and set aside +4, for which it had no lowest form that held its carriers. This one was taken as the lowest of the rest over part of the gap. It needn't be the stable one at a given Fermi level.", "in_every_method": "The structures are r²SCAN's, in fixed supercells on the host's measured lattice (Schutte et al., 1987, doi:10.1016/0022-4596(87)90057-0), and the other methods' values are at those. A method shares the doubts of those that it builds on. There is no zero-point, thermal or spin–orbit term, and the two functionals have no added dispersion term. The values are for supercells with no spin polarisation, and a state with opposite moments on two parts of the defect can be lower. A charged cell has a uniform background, and no correction, which would nearly cancel in a barrier.", "check_against_measurements": "Only the two functionals were set against measurements of anything like this defect. The search can miss a lower form or path, which no later method would mend, and a measured barrier can include trapping or be along a harder direction.", "methods": [{"method": "r²SCAN", "program": "dft", "how": "Plane-wave PAW DFT, on the host's measured lattice (Schutte et al., 1987, doi:10.1016/0022-4596(87)90057-0), with the supercell fixed and all atoms free, but for one far atom in each layer, whose two coordinates along the layer were fixed to keep the layers in register. Forms were relaxed from many starts and joined by climbing-image elastic bands, in r²SCAN at 420 eV, in 72 sites with one mean-value k-point. The search then went on from its low forms and hops in 192 sites with one mean-value k-point. In all it took 68 relaxations and 33 bands in r²SCAN. r²SCAN's barrier is from single points on the deciding structures, at 520 eV with 2×2×2 k-points. Those runs were made earlier, and aren't among the times below.", "known_error": "It missed 10 loosely measured barriers of interstitials, most in nitrides, by 0.43 eV on average (at worst 1.15 too low).", "barrier_eV": 1.14}, {"method": "HSE06", "program": "dft", "how": "r²SCAN's value, plus the change from r²SCAN to HSE06 in self-consistent single points, in 72 sites at 520 eV with one mean-value k-point.", "known_error": "With its own structures it did about as well as r²SCAN on those.", "barrier_eV": 1.12}, {"method": "RPA+ on r²SCAN's orbitals", "program": "dft", "how": "r²SCAN's value, plus the change from r²SCAN to exact exchange with random-phase correlation and a local short-range correction, evaluated once on r²SCAN's orbitals. That is for the whole cell of 72 sites at 500 eV, without the cores' correlation, at the one k-point (½, ½, 0).", "known_error": "It wasn't checked on this sort of defect, and was no nearer than r²SCAN to other guests' measured barriers. Another k-point moved its change by up to 0.24 eV in a test with a small gap, and by 0.03 or less in four others.", "barrier_eV": 1.13, "each_run_with_its_scf": ["66.2 minutes on 32 vCPUs, with 39 GiB", "66.2 minutes on 32 vCPUs, with 39 GiB"]}, {"method": "RPA+ on HSE06's orbitals", "program": "dft", "how": "HSE06's value, plus the change from HSE06 to exact exchange with random-phase correlation and a local short-range correction, evaluated once on HSE06's orbitals. That is for the whole cell of 72 sites at 500 eV, without the cores' correlation, at the one k-point (½, ½, 0).", "known_error": "It wasn't checked on this sort of defect, and was no nearer than r²SCAN to other guests' measured barriers. Other k-points moved its change by up to 0.05 eV in five hops in Si and Ge.", "doubts": ["Some of these results are doubtful; see the notes after them."], "barrier_eV": 1.14, "each_run_with_its_scf": ["84.3 minutes on 60 vCPUs, with 50 GiB", "68.7 minutes on 60 vCPUs, with 50 GiB"], "notes_on_the_results": {"doubts": ["The program warned of gap_may_close, as given below."]}}, {"method": "CCSD(T) embedded in RPA+", "program": "dft", "how": "The value in RPA+ on HSE06's orbitals, plus the change when coupled cluster with singles, doubles and perturbative triples replaces it for a region around the defect, in the same cell and at the same k-point. It keeps about 8 to 11 virtual natural orbitals for each occupied one, with an MP2 correction for more. The rest of the crystal stays in RPA+.", "known_error": "It wasn't checked on this sort of defect, and was no nearer than r²SCAN to other guests' measured barriers. A larger region or more virtual orbitals moved it by up to 0.03 eV in five simple closed-shell hops.", "why_null": "It wasn't run, since a region of whole shells, with all the nearest neighbours of the atoms that change, would have over about 48 occupied orbitals, the limit that was set for these machines' memory.", "barrier_eV": null}], "warnings_in_those_runs": {"gap_may_close": "In an SCF for embedding: The band gap may be spurious or overestimated because this calculation uses exact exchange with too few k-points."}, "structures": {"about": "r²SCAN's places in the smaller cell, in Å, of the atoms near the change, at the minimum and then at the saddle, where like atoms are paired by nearness. The saddle needn't lie beside the minimum, so the arrows needn't show a single hop, and an atom's periodic image may be nearer to the guest than the place that is shown.", "unit_cell_ang": [[3.282, 0.0, 0.0], [-1.641, 2.842, 0.0], [0.0, 0.0, 12.96]], "supercell_ang": [[0.0, 11.369, 0.0], [-9.846, 5.685, 0.0], [0.0, 0.0, 12.96]], "atoms": ["Si 0.00 0.00 0.00 → 0.01 -1.30 0.37", "Se 1.67 -0.96 1.61 → 1.83 -0.83 1.74", "Se -1.67 -0.96 1.61 → -1.82 -0.84 1.73", "Se 0.00 -1.93 -1.61 → -0.01 -2.04 -1.89", "Se -1.67 0.96 -1.61 → -1.63 0.91 -1.60", "Se 0.00 1.93 1.61 → 0.00 1.95 1.62", "Se 1.68 0.96 -1.61 → 1.63 0.91 -1.60", "Se 0.00 -3.80 1.59 → 0.01 -3.68 1.55", "W 0.00 -1.90 3.26 → 0.00 -1.80 3.31"]}, "run_times": ["r²SCAN single point, in the DFT code, 2 runs (73 atoms): 15 s each on 16 vCPUs (AMD EPYC).", "HSE06 single point, in the DFT code, 2 runs (73 atoms): 89 to 105 s each on 16 vCPUs (AMD EPYC).", "RPA+ single point on r²SCAN's orbitals, in the DFT code, 2 runs (73 atoms): 3,971 to 3,974 s each on 32 vCPUs (AMD EPYC).", "RPA+ single point on HSE06's orbitals, in the DFT code, 2 runs (73 atoms): 4,124 to 5,059 s each on 60 vCPUs (Intel Xeon)."]}